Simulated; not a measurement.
{"subject": "Diffusion of Bi along the coincidence interface of Cu(111) with N-terminated wurtzite AlN(000-1)", "series": ["Solutes and the host's own atoms diffusing along the coincidence interface of Cu(111) with N-terminated wurtzite AlN(000-1), in which the moving element changes", "Diffusion of Bi along interfaces of Cu (fcc), in which the liner or cap changes"], "method": "Plane-wave PAW r²SCAN, at a cutoff of 510 eV, with no spin–orbit coupling, zero-point energy, tunnelling or entropy. The periodic cell has 160 sites and one defect, 9.1 Å from its images. Its size is fixed, as are the atoms at its second interface, 14.5 Å away through the Cu and 10.2 Å on the other side. The perfect crystal's cell has 108 sites, and meshes that are about as dense. A learned potential proposed the defect's forms and the hops between them, some of several atoms at once, from 4.5 Å into the Cu, where heights are negative, to 1.0 Å beyond the interface. The guest wasn't tried on the sites of the AlN or inside that, where it may lie lower. An optimiser of ours then relaxed on r²SCAN's forces the forms that might be lowest, and the forms and saddles of the lowest routes, aiming at 0.03 eV/Å, on 6 k-points and with a Gaussian smearing of 0.25 eV. Those runs had no spin. It passed by those of the host's hops that the potential, corrected by the case's DFT results, put about 0.3 eV or more under their route's top. For some lesser hop it found only a path that stays under the route's top, and no saddle. Hops in which atoms pass from site to site in a ring round the cell were left out. Each relaxed hop was traced from end to end, in steps that move no atom by more than about 1 Å, so a short one may have no points but its ends and its top. No frequencies were calculated. Each energy is a single point on 34 k-points, with a search for lower electronic states, extrapolated from a smearing of 0.15 eV. There the program solves a few k-points and interpolates to the rest, and the search's trials take a coarser mesh. The other methods are such single points on r²SCAN's deciding structures, on 34 k-points, scaled to their own volume of Cu: PBEsol (480 eV, lengths × 0.9964) and RPBE (480 eV, lengths × 1.0269). Lengths, charges and moments are r²SCAN's. A route is a chain of hops that carries Bi on without end, at least partly along the named direction, and its migration barrier is its highest point over that defect's lowest form. A guest and its vacancy or extra atom travel together, within about half the cell's width, so routes on which they part are left out. Each activation energy counts from the lowest state in its own cell, so where the interface binds the mover it can have a higher one than the crystal and still carry more. An activation energy adds the cost of forming that defect from the lowest state of Bi in the same cell, with the host's atoms taken from or given to the perfect crystal.", "known_errors": "In random cases without a gap, a second search, twice as hard and on another potential, changed the easiest direction's value by 0.03 eV on average (2% of the mean value), and by over 0.1 eV in 4 of 32, and the other direction's by 0.02 eV on average (1% of the mean value), and by over 0.1 eV in 3 of 32. In tests, mostly of metals' grain boundaries, a new search in a cell of about twice the area changed the easiest direction's value by 0.15 eV on average (8% of the mean value), and by over 0.1 eV in 7 of 12, and the other direction's by 0.13 eV on average (6% of the mean value), and by over 0.1 eV in 3 of 11. One ordered boundary or interface at 0 K isn't a real one, which is more disordered and has many routes.", "lab_check": "This sort missed its lab check, of activation energies along wires' interfaces. Differences between liners or caps were off by 0.39 eV, or 128% of their measured size. Real liners and caps are often amorphous, and ours are crystals.", "clean_interface": {"method": "r²SCAN", "surface_cells_of_wire_and_partner": [13, 9], "angle_between_their_shortest_lattice_vectors_deg": 13.9, "wire_strain_percent": 0, "partner_principal_strains_percent": [-2.2, -2.2], "wire_thickness_A": 14.5, "partner_thickness_A": 10.3, "wire_atoms_in_a_full_layer": 13, "wire_atoms_added_at_the_interface": -3, "wires_outer_layers": [{"atoms": 10, "spacing_from_the_partners_first_layer_A": 1.85}], "pairs_across_the_interface": {"Cu-Al": {"shortest_A": 2.76, "within_3.04_A": {"pairs_per_nm2": 25.0, "mean_A": 2.9}}, "Cu-N": {"shortest_A": 1.92, "within_2.44_A": {"pairs_per_nm2": 16.7, "mean_A": 2.06}}}, "work_of_parting_one_layer_within_the_wire_J_m2": 3.4, "found_by": "learned potentials' searches over translations and the number of the wire's atoms, with the lowest forms relaxed in r²SCAN. The orientation and termination were chosen, and the interface was kept sharp."}, "doubts": ["Some of these results are doubtful; see the notes after them."], "in_the_perfect_crystal": [{"defect": "Bi on a site", "searched": {"PET-MAD": {"starts": 5, "forms": 1}, "r²SCAN": {"forms": 1}}, "forms": [{"form": "A", "Bi": {"neighbours_A": {"Cu": [2.66, 2.66, 2.66, 2.67, 2.67, 2.67, 2.67, 2.67, 2.67, 2.67, 2.67, 2.67]}, "next_atom_beyond_those_A": 3.59, "Voronoi_volume_A3": 13.4, "from_the_nearest_Cu_site_A": 0.0, "Bader_charge_e": 0.14}, "over_the_lowest_form_eV": {"r²SCAN": 0.0}}], "lowest_form_over_the_lowest_state_of_Bi_here_eV": {"r²SCAN": 0.0, "PBEsol": 0.0, "RPBE": 0.0}}, {"defect": "Bi in place of Cu, with one Cu vacancy", "searched": {"PET-MAD": {"starts": 20, "forms": 5, "paths": 9}, "r²SCAN": {"forms": 2, "paths": 2, "further_tops_looked_at": 1}}, "forms": [{"form": "A", "Bi": {"neighbours_A": {"Cu": [2.59, 2.59, 2.59, 2.59, 2.67, 2.67, 2.77, 2.77, 2.78, 2.78, 2.85]}, "next_atom_beyond_those_A": 3.34, "Voronoi_volume_A3": 15.1, "from_the_nearest_Cu_site_A": 0.32, "Bader_charge_e": 0.17}, "emptiest_Cu_site_before_it_was_emptied": {"neighbours_A": {"Cu": [2.53, 2.53, 2.53, 2.53, 2.53, 2.53, 2.53, 2.53, 2.53, 2.53, 2.53, 2.53]}, "next_atom_beyond_those_A": 3.58, "Voronoi_volume_A3": 11.4}, "nearest_atom_to_that_site_now_A": 2.21, "Bi_to_that_A": 2.21, "over_the_lowest_form_eV": {"r²SCAN": 0.0}}, {"form": "B", "Bi": {"neighbours_A": {"Cu": [2.65, 2.66, 2.66, 2.66, 2.66, 2.67, 2.67, 2.68, 2.68, 2.68, 2.68, 2.68]}, "next_atom_beyond_those_A": 3.57, "Voronoi_volume_A3": 13.4, "from_the_nearest_Cu_site_A": 0.03, "Bader_charge_e": 0.14}, "emptiest_Cu_site_before_it_was_emptied": {"neighbours_A": {"Cu": [2.53, 2.53, 2.53, 2.53, 2.53, 2.53, 2.53, 2.53, 2.53, 2.53, 2.53, 2.53]}, "next_atom_beyond_those_A": 3.58, "Voronoi_volume_A3": 11.4}, "nearest_atom_to_that_site_now_A": 2.39, "Bi_to_that_A": 4.35, "over_the_lowest_form_eV": {"r²SCAN": 0.59}}], "lowest_form_over_the_lowest_state_of_Bi_here_eV": {"r²SCAN": 0.55, "PBEsol": 0.65, "RPBE": 0.49}, "main_hops": [{"hop": 1, "between_forms": ["A", "A"], "atoms_that_move_A": [["Bi", 1.89]], "Bi_at_the_top": {"neighbours_A": {"Cu": [2.51, 2.51, 2.51, 2.51, 2.84, 2.84, 2.84, 2.85]}, "next_atom_beyond_those_A": 3.33, "Voronoi_volume_A3": 16.3, "Bader_charge_e": 0.26}, "top_over_its_two_ends_eV": {"r²SCAN": [0.31, 0.31]}, "top_over_the_lowest_form_eV": {"r²SCAN": 0.31}}, {"hop": 2, "between_forms": ["A", "B"], "atoms_that_move_A": [["Cu", 2.38]], "Cu_at_the_top": {"neighbours_A": {"Cu": [2.33, 2.34, 2.35, 2.37]}, "next_atom_beyond_those_A": 2.69, "Voronoi_volume_A3": 14.6, "Bader_charge_e": 0.06}, "top_over_its_two_ends_eV": {"r²SCAN": [0.91, 0.33]}, "top_over_the_lowest_form_eV": {"r²SCAN": 0.91}}], "lowest_route_in_any_direction": {"hops_in_a_repeat": 7, "repeat_A": 2.53, "highest_hop": 2, "migration_barrier_eV": {"r²SCAN": 0.91, "PBEsol": 0.92, "RPBE": 0.78}}}, {"defect": "Bi as an interstitial, or on a site beside an interstitial Cu atom", "not_calculated": "The learned potential put this defect's forms, and any routes that it found, over 1 eV above another's."}], "at_the_interface": [{"defect": "Bi on a site", "searched": {"PET-MAD": {"starts": 25, "forms": 9}, "r²SCAN": {"forms": 2}}, "forms": [{"form": "A", "Bi": {"height_A": -1.53, "neighbours_A": {"N": [2.39], "Cu": [2.85, 2.86, 2.9, 2.92, 2.94, 2.97, 3.01, 3.01, 3.06]}, "next_atom_beyond_those_A": 3.4, "Voronoi_volume_A3": 19.0, "from_the_nearest_Cu_site_A": 1.23, "Bader_charge_e": 0.57}, "host_atoms_well_off_their_sites": 7, "over_the_lowest_form_eV": {"r²SCAN": 0.0}}], "lowest_form_over_the_lowest_state_of_Bi_here_eV": {"r²SCAN": 0.0, "PBEsol": 0.0, "RPBE": 0.1}}, {"defect": "Bi in place of Cu, with one Cu vacancy", "searched": {"PET-MAD": {"starts": 192, "forms": 123, "paths": 221}, "r²SCAN": {"forms": 34, "paths": 24, "further_tops_looked_at": 10}}, "forms": [{"form": "A", "Bi": {"height_A": -1.5, "neighbours_A": {"N": [2.35]}, "next_atom_beyond_those_A": 2.86, "Voronoi_volume_A3": 19.1, "from_the_nearest_Cu_site_A": 1.23, "Bader_charge_e": 0.59}, "emptiest_Cu_site_before_it_was_emptied": {"height_A": -0.8, "neighbours_A": {"N": [2.41, 2.41, 2.41], "Cu": [2.44, 2.44, 2.44, 2.55, 2.55, 2.55], "Al": [2.88, 2.88, 2.88]}, "next_atom_beyond_those_A": 3.63, "Voronoi_volume_A3": 13.0}, "nearest_atom_to_that_site_now_A": 1.6, "Bi_to_that_A": 1.74, "host_atoms_well_off_their_sites": 6, "over_the_lowest_form_eV": {"r²SCAN": 0.0}}, {"form": "B", "Bi": {"height_A": -1.5, "neighbours_A": {"N": [2.35]}, "next_atom_beyond_those_A": 2.85, "Voronoi_volume_A3": 19.1, "from_the_nearest_Cu_site_A": 1.17, "Bader_charge_e": 0.59}, "emptiest_Cu_site_before_it_was_emptied": {"height_A": -0.8, "neighbours_A": {"N": [2.41, 2.41, 2.41], "Cu": [2.44, 2.44, 2.44, 2.55, 2.55, 2.55], "Al": [2.88, 2.88, 2.88]}, "next_atom_beyond_those_A": 3.63, "Voronoi_volume_A3": 13.0}, "nearest_atom_to_that_site_now_A": 1.54, "Bi_to_that_A": 1.79, "host_atoms_well_off_their_sites": 5, "over_the_lowest_form_eV": {"r²SCAN": 0.04}}, {"form": "C", "Bi": {"height_A": -1.45, "neighbours_A": {"N": [2.33]}, "next_atom_beyond_those_A": 2.8, "Voronoi_volume_A3": 19.1, "from_the_nearest_Cu_site_A": 1.21, "Bader_charge_e": 0.61}, "emptiest_Cu_site_before_it_was_emptied": {"height_A": -0.8, "neighbours_A": {"N": [2.41, 2.41, 2.41], "Cu": [2.44, 2.44, 2.44, 2.55, 2.55, 2.55], "Al": [2.88, 2.88, 2.88]}, "next_atom_beyond_those_A": 3.63, "Voronoi_volume_A3": 13.0}, "nearest_atom_to_that_site_now_A": 1.78, "Bi_to_that_A": 1.78, "host_atoms_well_off_their_sites": 1, "over_the_lowest_form_eV": {"r²SCAN": 0.07}}, {"form": "D", "Bi": {"height_A": -2.52, "neighbours_A": {"Cu": [2.57, 2.57, 2.57, 2.74, 2.78, 2.8, 2.82, 2.89, 2.97, 3.07, 3.2]}, "next_atom_beyond_those_A": 3.3, "Voronoi_volume_A3": 16.9, "from_the_nearest_Cu_site_A": 0.52, "Bader_charge_e": 0.25}, "emptiest_Cu_site_before_it_was_emptied": {"height_A": -2.9, "neighbours_A": {"Cu": [2.42, 2.5, 2.51, 2.51, 2.51, 2.53, 2.55, 2.55, 2.55, 2.55, 2.57]}, "next_atom_beyond_those_A": 3.43, "Voronoi_volume_A3": 12.1}, "nearest_atom_to_that_site_now_A": 1.95, "Bi_to_that_A": 2.31, "host_atoms_well_off_their_sites": 1, "over_the_lowest_form_eV": {"r²SCAN": 1.22}}, {"form": "E", "Bi": {"height_A": -2.48, "neighbours_A": {"Cu": [2.58, 2.58, 2.61, 2.7, 2.79, 2.81, 2.86, 2.95, 2.96, 3.08, 3.17]}, "next_atom_beyond_those_A": 3.62, "Voronoi_volume_A3": 17.7, "from_the_nearest_Cu_site_A": 0.64, "Bader_charge_e": 0.25}, "emptiest_Cu_site_before_it_was_emptied": {"height_A": -2.97, "neighbours_A": {"Cu": [2.39, 2.49, 2.5, 2.5, 2.5, 2.5, 2.52, 2.54, 2.55, 2.55, 2.57]}, "next_atom_beyond_those_A": 3.38, "Voronoi_volume_A3": 11.7}, "nearest_atom_to_that_site_now_A": 2.17, "Bi_to_that_A": 2.17, "host_atoms_well_off_their_sites": 3, "over_the_lowest_form_eV": {"r²SCAN": 1.25}}, {"form": "F", "Bi": {"height_A": -2.52, "neighbours_A": {"Cu": [2.58, 2.6, 2.64, 2.72, 2.78, 2.86, 2.86, 2.87, 2.95, 2.97, 3.21]}, "next_atom_beyond_those_A": 3.31, "Voronoi_volume_A3": 17.1, "from_the_nearest_Cu_site_A": 0.53, "Bader_charge_e": 0.26}, "emptiest_Cu_site_before_it_was_emptied": {"height_A": -2.9, "neighbours_A": {"Cu": [2.42, 2.5, 2.51, 2.51, 2.51, 2.53, 2.55, 2.55, 2.55, 2.55, 2.57]}, "next_atom_beyond_those_A": 3.43, "Voronoi_volume_A3": 12.1}, "nearest_atom_to_that_site_now_A": 2.01, "Bi_to_that_A": 2.25, "host_atoms_well_off_their_sites": 1, "over_the_lowest_form_eV": {"r²SCAN": 1.27}}, {"form": "G", "Bi": {"height_A": -2.48, "neighbours_A": {"Cu": [2.58, 2.63, 2.64, 2.7, 2.74, 2.79, 2.84, 2.88, 3.06, 3.06, 3.07]}, "next_atom_beyond_those_A": 3.5, "Voronoi_volume_A3": 17.4, "from_the_nearest_Cu_site_A": 0.55, "Bader_charge_e": 0.25}, "emptiest_Cu_site_before_it_was_emptied": {"height_A": -2.92, "neighbours_A": {"Cu": [2.49, 2.49, 2.49, 2.49, 2.49, 2.49, 2.54, 2.54, 2.54, 2.57, 2.57, 2.57]}, "next_atom_beyond_those_A": 3.6, "Voronoi_volume_A3": 11.3}, "nearest_atom_to_that_site_now_A": 2.21, "Bi_to_that_A": 2.4, "host_atoms_well_off_their_sites": 1, "over_the_lowest_form_eV": {"r²SCAN": 1.51}}], "lowest_form_over_the_lowest_state_of_Bi_here_eV": {"RPBE": 0.0}, "main_hops": [{"hop": 1, "between_forms": ["one that isn't listed", "one that isn't listed"], "atoms_that_move_A": [["Cu", 2.35], ["Bi", 1.57]], "Bi_at_the_top": {"height_A": -2.14, "neighbours_A": {"Cu": [2.61, 2.65, 2.69, 2.69, 2.75, 2.8, 2.85, 2.97, 3.04, 3.25, 3.25], "N": [3.26]}, "next_atom_beyond_those_A": 3.29, "Voronoi_volume_A3": 17.5, "Bader_charge_e": 0.3}, "top_over_the_lowest_form_eV": {"r²SCAN": 1.75}}, {"hop": 2, "between_forms": ["C", "one that isn't listed"], "atoms_that_move_A": [["Cu", 3.08], ["Bi", 1.1]], "Bi_at_the_top": {"height_A": -1.14, "neighbours_A": {"N": [2.21], "Cu": [2.48, 2.69, 2.78, 2.84, 2.91, 2.91]}, "next_atom_beyond_those_A": 3.07, "Voronoi_volume_A3": 17.6, "Bader_charge_e": 0.56}, "top_over_the_lowest_form_eV": {"r²SCAN": 1.76}}, {"hop": 3, "between_forms": ["E", "G"], "atoms_that_move_A": [["Bi", 1.9], ["Cu", 1.71]], "Bi_at_the_top": {"height_A": -2.59, "neighbours_A": {"Cu": [2.54, 2.55, 2.71, 2.75, 2.75, 2.79, 2.79, 2.8, 3.01, 3.02, 3.03]}, "next_atom_beyond_those_A": 3.51, "Voronoi_volume_A3": 17.0, "Bader_charge_e": 0.21}, "top_over_its_two_ends_eV": {"r²SCAN": [0.51, 0.25]}, "top_over_the_lowest_form_eV": {"r²SCAN": 1.77}}, {"hop": 4, "between_forms": ["D", "F"], "atoms_that_move_A": [["Cu", 2.69]], "Cu_at_the_top": {"height_A": -3.04, "neighbours_A": {"Cu": [2.31, 2.4, 2.47, 2.48, 2.51, 2.57], "Bi": [2.56]}, "next_atom_beyond_those_A": 2.91, "Voronoi_volume_A3": 13.9, "Bader_charge_e": 0.01}, "top_over_its_two_ends_eV": {"r²SCAN": [0.59, 0.54]}, "top_over_the_lowest_form_eV": {"r²SCAN": 1.81}}], "lowest_route_along_[-101]": {"hops_in_a_repeat": 27, "repeat_A": {"[-101]": 6.32, "[1-21]": 6.57}, "highest_hop": 4, "migration_barrier_eV": {"r²SCAN": 1.81, "PBEsol": 1.91, "RPBE": 1.6}}, "lowest_route_along_[1-21]": {"hops_in_a_repeat": 27, "repeat_A": {"[-101]": 6.32, "[1-21]": 6.57}, "highest_hop": 4, "migration_barrier_eV": {"r²SCAN": 1.81, "PBEsol": 1.91, "RPBE": 1.6}}}, {"defect": "Bi as an interstitial, or on a site beside an interstitial Cu atom", "searched": {"PET-MAD": {"starts": 209, "forms": 76, "paths": 494}, "r²SCAN": {"forms": 24, "paths": 9, "further_tops_looked_at": 8}}, "forms": [{"form": "A", "Bi": {"height_A": -1.11, "neighbours_A": {"N": [2.2], "Cu": [2.56, 2.61, 2.62]}, "next_atom_beyond_those_A": 2.88, "Voronoi_volume_A3": 17.3, "from_the_nearest_Cu_site_A": 0.2, "Bader_charge_e": 0.58}, "Cu_atom_farthest_off_a_site": {"height_A": -0.92, "neighbours_A": {"Cu": [2.36, 2.42, 2.49, 2.49, 2.52, 2.54, 2.54, 2.65], "N": [2.37, 2.37], "Al": [2.68]}, "next_atom_beyond_those_A": 3.05, "Voronoi_volume_A3": 11.8, "from_the_nearest_Cu_site_A": 1.6}, "Bi_to_that_A": 3.92, "host_atoms_well_off_their_sites": 3, "over_the_lowest_form_eV": {"r²SCAN": 0.0}}, {"form": "B", "Bi": {"height_A": -2.45, "neighbours_A": {"Cu": [2.59, 2.63, 2.65, 2.66, 2.67, 2.72, 2.77, 2.82, 2.93, 2.98, 3.0, 3.05]}, "next_atom_beyond_those_A": 3.41, "Voronoi_volume_A3": 16.3, "from_the_nearest_Cu_site_A": 0.54, "Bader_charge_e": 0.25}, "Cu_atom_farthest_off_a_site": {"height_A": -0.92, "neighbours_A": {"N": [2.36, 2.39], "Cu": [2.37, 2.4, 2.48, 2.51, 2.53, 2.53, 2.58, 2.75], "Al": [2.68]}, "next_atom_beyond_those_A": 3.1, "Voronoi_volume_A3": 12.2, "from_the_nearest_Cu_site_A": 1.62}, "Bi_to_that_A": 3.41, "host_atoms_well_off_their_sites": 4, "over_the_lowest_form_eV": {"r²SCAN": 0.01}}, {"form": "C", "Bi": {"height_A": -2.45, "neighbours_A": {"Cu": [2.57, 2.62, 2.65, 2.66, 2.67, 2.71, 2.75, 2.83, 2.93, 2.95, 3.03, 3.15]}, "next_atom_beyond_those_A": 3.47, "Voronoi_volume_A3": 16.4, "from_the_nearest_Cu_site_A": 0.54, "Bader_charge_e": 0.25}, "Cu_atom_farthest_off_a_site": {"height_A": -0.91, "neighbours_A": {"N": [2.26, 2.49], "Cu": [2.33, 2.45, 2.48, 2.51, 2.52, 2.52, 2.54, 2.65], "Al": [2.71]}, "next_atom_beyond_those_A": 2.97, "Voronoi_volume_A3": 11.5, "from_the_nearest_Cu_site_A": 1.44}, "Bi_to_that_A": 5.33, "host_atoms_well_off_their_sites": 4, "over_the_lowest_form_eV": {"r²SCAN": 0.02}}, {"form": "D", "Bi": {"height_A": -2.43, "neighbours_A": {"Cu": [2.63, 2.65, 2.66, 2.67, 2.67, 2.68, 2.72, 2.79, 2.95, 2.99, 3.01, 3.12]}, "next_atom_beyond_those_A": 3.39, "Voronoi_volume_A3": 16.3, "from_the_nearest_Cu_site_A": 0.55, "Bader_charge_e": 0.26}, "Cu_atom_farthest_off_a_site": {"height_A": -0.89, "neighbours_A": {"N": [2.26, 2.45], "Cu": [2.35, 2.41, 2.45, 2.48, 2.5, 2.52, 2.61, 2.68], "Al": [2.68]}, "next_atom_beyond_those_A": 3.0, "Voronoi_volume_A3": 11.7, "from_the_nearest_Cu_site_A": 1.74}, "Bi_to_that_A": 4.2, "host_atoms_well_off_their_sites": 2, "over_the_lowest_form_eV": {"r²SCAN": 0.04}}, {"form": "E", "Bi": {"height_A": -1.04, "neighbours_A": {"N": [2.21], "Cu": [2.58, 2.58, 2.61, 2.67, 2.74, 2.77, 2.85, 2.92]}, "next_atom_beyond_those_A": 3.12, "Voronoi_volume_A3": 14.9, "from_the_nearest_Cu_site_A": 0.19, "Bader_charge_e": 0.53}, "Cu_atom_farthest_off_a_site": {"height_A": -0.97, "neighbours_A": {"N": [2.27, 2.53], "Cu": [2.32, 2.42, 2.44, 2.5, 2.51, 2.59, 2.64], "Bi": [2.67], "Al": [2.67]}, "next_atom_beyond_those_A": 3.3, "Voronoi_volume_A3": 11.9, "from_the_nearest_Cu_site_A": 1.46}, "Bi_to_that_A": 2.67, "host_atoms_well_off_their_sites": 3, "over_the_lowest_form_eV": {"r²SCAN": 0.63}}, {"form": "F", "Bi": {"height_A": -1.53, "neighbours_A": {"N": [2.48], "Cu": [2.53, 2.61, 2.66, 2.73, 2.8, 3.02, 3.13]}, "next_atom_beyond_those_A": 3.16, "Voronoi_volume_A3": 17.4, "from_the_nearest_Cu_site_A": 0.9, "Bader_charge_e": 0.53}, "Cu_atom_farthest_off_a_site": {"height_A": -0.88, "neighbours_A": {"N": [2.11, 2.66], "Cu": [2.31, 2.41, 2.41, 2.42, 2.45, 2.49], "Bi": [2.53], "Al": [2.56]}, "next_atom_beyond_those_A": 3.05, "Voronoi_volume_A3": 11.2, "from_the_nearest_Cu_site_A": 1.91}, "Bi_to_that_A": 2.53, "host_atoms_well_off_their_sites": 4, "over_the_lowest_form_eV": {"r²SCAN": 0.73}}], "main_hops": [{"hop": 1, "between_forms": ["A", "D"], "atoms_that_move_A": [["Cu", 2.8], ["Cu", 2.67], ["Bi", 1.86]], "Bi_at_the_top": {"height_A": -1.22, "neighbours_A": {"N": [2.27], "Cu": [2.52, 2.73, 2.76, 2.82, 2.83, 2.88, 2.93]}, "next_atom_beyond_those_A": 3.17, "Voronoi_volume_A3": 16.8, "Bader_charge_e": 0.6}, "top_over_its_two_ends_eV": {"r²SCAN": [1.59, 1.55]}, "top_over_the_lowest_form_eV": {"r²SCAN": 1.59}}, {"hop": 2, "between_forms": ["F", "E"], "atoms_that_move_A": [["Cu", 2.34], ["Cu", 2.09], ["Cu", 0.95], ["Bi", 0.87]], "Bi_at_the_top": {"height_A": -1.21, "neighbours_A": {"N": [2.26], "Cu": [2.58, 2.6, 2.62, 2.69, 2.71, 2.86, 2.94, 3.0]}, "next_atom_beyond_those_A": 3.12, "Voronoi_volume_A3": 15.6, "Bader_charge_e": 0.52}, "top_over_its_two_ends_eV": {"r²SCAN": [0.93, 1.02]}, "top_over_the_lowest_form_eV": {"r²SCAN": 1.65}}], "lowest_route_along_[-101]": {"hops_in_a_repeat": 30, "repeat_A": {"[-101]": 2.53, "[1-21]": 8.76}, "highest_hop": 2, "migration_barrier_eV": {"r²SCAN": 1.65, "PBEsol": 1.7, "RPBE": 1.46}}, "lowest_route_along_[1-21]": {"hops_in_a_repeat": 30, "repeat_A": {"[-101]": 2.53, "[1-21]": 8.76}, "highest_hop": 2, "migration_barrier_eV": {"r²SCAN": 1.65, "PBEsol": 1.7, "RPBE": 1.46}}}], "result": {"in the perfect crystal": {"carried_in_r²SCAN_by": "Bi in place of Cu, with one Cu vacancy", "activation_energy_eV": {"r²SCAN": 1.46, "PBEsol": 1.56, "RPBE": 1.27}}, "along [-101]": {"carried_in_r²SCAN_by": "Bi in place of Cu, with one Cu vacancy", "activation_energy_eV": {"r²SCAN": 1.86, "PBEsol": 2.09, "RPBE": 1.6}}, "along [1-21]": {"carried_in_r²SCAN_by": "Bi in place of Cu, with one Cu vacancy", "activation_energy_eV": {"r²SCAN": 1.86, "PBEsol": 2.09, "RPBE": 1.6}}, "segregation_energy_eV_negative_if_bound": {"r²SCAN": -1.77, "PBEsol": -1.95, "RPBE": -1.43}, "easiest_top_over_the_lowest_state_in_the_perfect_crystal_eV": {"r²SCAN": 0.09, "PBEsol": 0.14, "RPBE": 0.17}, "easiest_direction_less_the_perfect_crystal_eV": {"r²SCAN": 0.4, "PBEsol": 0.52, "RPBE": 0.33}, "agreement": "The methods agree on the sign. In r²SCAN, PBEsol and RPBE the activation energy is higher along the interface. They span 0.19 eV, or 37% of the largest.", "with_the_segregation_energy_counted": {"about": "That difference plus the segregation energy is the change in the activation energy of the flux of Bi, while it's dilute and in equilibrium with the perfect crystal. A strongly bound one soon fills its sites, and then gains less.", "easiest_direction_less_the_perfect_crystal_eV": {"r²SCAN": -1.37, "PBEsol": -1.43, "RPBE": -1.1}, "agreement": "The methods agree on the sign. In r²SCAN, PBEsol and RPBE that flux has a lower activation energy along the interface. They span 0.33 eV, or 23% of the largest."}, "log10_rates": {"about": "The common logarithm of (kT/h) exp(−E/kT), per second, with that activation energy as E. The prefactor is assumed, and entropies and correlation are left out, so it may be off by a few powers of ten.", "at_100_C": {"easiest direction": {"r²SCAN": -12.2, "PBEsol": -15.3, "RPBE": -8.7, "spread": 6.6}, "perfect crystal": {"r²SCAN": -6.8, "PBEsol": -8.2, "RPBE": -4.3, "spread": 3.9}}, "at_400_C": {"easiest direction": {"r²SCAN": -0.8, "PBEsol": -2.5, "RPBE": 1.2, "spread": 3.7}, "perfect crystal": {"r²SCAN": 2.2, "PBEsol": 1.5, "RPBE": 3.6, "spread": 2.1}}}}, "structures": {"of": "Bi in place of Cu, with one Cu vacancy, at the interface, relaxed in r²SCAN", "cell_A": [[8.849, 2.1896, 0.0], [-6.3207, 6.5687, 0.0], [0.0, 0.0, 24.7168]], "interface_at_z_A": 12.36, "symbols": "N N N N N N N N N Al Al Al Al Al Al Al Al Al Cu Cu Cu Cu Cu Cu Cu Cu Cu Cu Cu Cu Cu N N N N N N N N N Al Al Al Al Al Al Al Al Al N N N N N N N N N Al Al Al Al Al Al Al Al Al N N N N N N N N N Al Al Al Al Al Al Al Al Al Cu Cu Cu Cu Cu Cu Cu Cu Cu Cu Cu Cu Cu Cu Cu Cu Cu Cu Cu Cu Cu Cu Cu Cu Cu Cu Cu Cu Cu Cu Cu Cu Cu Cu Cu Cu Cu Cu Cu Cu Cu Cu Cu Cu Cu Cu Cu Cu Cu Cu Cu Cu Cu Cu Cu Cu Cu Cu Cu Cu Cu Cu Cu Cu Cu Cu Cu Cu Cu Cu Cu Cu Cu Bi", "lowest_form_A": [[-2.94, 5.58, 20.79], [-0.85, 3.39, 20.79], [-0.0, 6.32, 20.79], [1.27, 1.2, 20.8], [2.1, 4.13, 20.8], [2.95, 7.04, 20.79], [4.22, 1.95, 20.8], [5.05, 4.87, 20.79], [7.16, 2.67, 20.79], [-3.35, 7.28, 21.42], [-1.26, 5.09, 21.43], [-0.41, 8.02, 21.44], [0.83, 2.9, 21.42], [1.68, 5.84, 21.44], [2.53, 8.74, 21.44], [3.79, 3.66, 21.42], [-4.21, 4.38, 21.43], [6.73, 4.37, 21.43], [5.06, 5.32, 23.73], [-5.07, 5.36, 23.77], [-0.0, 0.98, 23.82], [-1.25, 3.17, 23.73], [-2.55, 5.35, 23.73], [2.51, 0.97, 23.88], [1.28, 3.16, 23.88], [0.02, 5.35, 23.77], [-1.28, 7.52, 23.82], [3.79, 3.14, 23.88], [2.55, 5.34, 23.82], [1.26, 7.53, 23.75], [6.32, 3.14, 23.77], [-3.39, 7.33, 13.23], [-1.3, 5.12, 13.32], [-0.48, 8.07, 13.3], [0.8, 2.91, 13.27], [1.62, 5.86, 13.21], [8.78, 2.21, 13.27], [3.73, 3.67, 13.27], [-4.25, 4.4, 13.31], [6.69, 4.4, 13.37], [-2.99, 5.62, 13.88], [-0.88, 3.41, 13.89], [-0.06, 6.37, 13.83], [1.22, 1.2, 13.82], [2.04, 4.16, 13.83], [2.9, 7.08, 13.8], [4.18, 1.98, 13.9], [5.0, 4.89, 13.89], [7.11, 2.69, 13.89], [-2.98, 5.61, 15.78], [-0.87, 3.41, 15.79], [-0.03, 6.34, 15.75], [1.24, 1.22, 15.75], [2.07, 4.15, 15.75], [2.91, 7.06, 15.74], [4.17, 1.96, 15.79], [5.01, 4.88, 15.8], [7.13, 2.68, 15.8], [-3.4, 7.31, 16.38], [-1.29, 5.12, 16.37], [-0.45, 8.04, 16.38], [0.82, 2.92, 16.36], [1.65, 5.85, 16.36], [2.5, 8.76, 16.36], [3.75, 3.67, 16.38], [4.6, 6.59, 16.36], [6.71, 4.39, 16.38], [-3.39, 7.3, 18.29], [-1.28, 5.11, 18.28], [-0.44, 8.03, 18.28], [0.83, 2.92, 18.28], [1.67, 5.84, 18.27], [2.51, 8.76, 18.28], [3.77, 3.65, 18.29], [4.62, 6.58, 18.27], [6.72, 4.38, 18.28], [-2.96, 5.6, 18.88], [-0.86, 3.4, 18.87], [-0.02, 6.33, 18.88], [1.25, 1.21, 18.89], [2.08, 4.14, 18.89], [2.93, 7.06, 18.88], [4.2, 1.95, 18.89], [5.04, 4.87, 18.88], [7.15, 2.68, 18.88], [6.36, 4.58, 1.12], [-3.76, 4.58, 1.12], [-5.04, 6.77, 1.19], [0.03, 2.4, 1.18], [-1.23, 4.59, 1.12], [-2.5, 6.77, 1.17], [2.56, 2.4, 1.22], [1.3, 4.6, 1.19], [0.04, 6.78, 1.16], [5.11, 2.39, 1.18], [3.84, 4.59, 1.17], [2.56, 6.78, 1.17], [7.62, 2.39, 1.16], [-1.2, 1.64, 3.22], [-2.46, 3.83, 3.19], [-3.72, 6.02, 3.22], [1.33, 1.64, 3.24], [0.06, 3.83, 3.23], [-1.19, 6.02, 3.22], [3.87, 1.64, 3.24], [2.6, 3.84, 3.25], [1.33, 6.03, 3.24], [6.39, 1.64, 3.23], [5.12, 3.84, 3.22], [3.86, 6.03, 3.22], [2.59, 8.21, 3.24], [-2.43, 5.26, 5.28], [2.63, 0.89, 5.29], [1.37, 3.08, 5.3], [0.1, 5.26, 5.3], [-1.16, 7.45, 5.29], [3.9, 3.07, 5.3], [2.63, 5.27, 5.29], [1.36, 7.46, 5.3], [6.41, 3.08, 5.29], [5.15, 5.27, 5.28], [-4.96, 5.28, 5.28], [0.1, 0.9, 5.29], [-1.17, 3.08, 5.28], [-1.14, 4.53, 7.35], [-2.4, 6.71, 7.35], [2.66, 2.32, 7.38], [1.4, 4.53, 7.38], [0.14, 6.69, 7.37], [5.2, 2.3, 7.36], [3.92, 4.48, 7.35], [2.65, 6.68, 7.34], [7.73, 2.33, 7.32], [6.46, 4.52, 7.34], [-3.68, 4.5, 7.34], [-4.92, 6.72, 7.34], [0.14, 2.35, 7.36], [-1.05, 1.59, 9.42], [-1.14, 6.04, 9.44], [3.96, 1.6, 9.46], [2.64, 3.72, 9.46], [6.59, 1.59, 9.38], [5.27, 3.72, 9.42], [3.94, 5.87, 9.39], [2.74, 8.09, 9.32], [-2.4, 3.76, 9.44], [-3.65, 5.92, 9.39], [1.42, 1.54, 9.49], [0.28, 2.62, 11.42], [-1.25, 4.68, 11.43], [-0.82, 8.57, 11.44], [2.69, 2.29, 11.57], [4.04, 4.28, 11.41], [0.1, 3.84, 9.38], [-3.85, 4.43, 11.42], [-0.53, 0.19, 11.4], [6.6, 4.43, 11.44], [3.67, 0.13, 11.45], [1.49, 5.96, 10.86]], "top_of_the_easiest_route_A": [[-2.94, 5.58, 20.79], [-0.85, 3.39, 20.79], [-0.0, 6.32, 20.79], [1.27, 1.2, 20.8], [2.1, 4.13, 20.8], [2.95, 7.04, 20.79], [4.22, 1.95, 20.8], [5.05, 4.87, 20.79], [7.16, 2.67, 20.79], [-3.35, 7.28, 21.42], [-1.26, 5.09, 21.43], [-0.41, 8.02, 21.44], [0.83, 2.9, 21.42], [1.68, 5.84, 21.44], [2.53, 8.74, 21.44], [3.79, 3.66, 21.42], [-4.21, 4.38, 21.43], [6.73, 4.37, 21.43], [5.06, 5.32, 23.73], [-5.07, 5.36, 23.77], [-0.0, 0.98, 23.82], [-1.25, 3.17, 23.73], [-2.55, 5.35, 23.73], [2.51, 0.97, 23.88], [1.28, 3.16, 23.88], [0.02, 5.35, 23.77], [-1.28, 7.52, 23.82], [3.79, 3.14, 23.88], [2.55, 5.34, 23.82], [1.26, 7.53, 23.75], [6.32, 3.14, 23.77], [-3.37, 7.3, 13.3], [-1.25, 5.08, 13.3], [-0.4, 8.06, 13.2], [0.85, 2.93, 13.32], [1.7, 5.9, 13.18], [8.81, 2.25, 13.31], [3.8, 3.68, 13.33], [-4.2, 4.41, 13.31], [6.74, 4.41, 13.34], [-2.93, 5.61, 13.85], [-0.83, 3.4, 13.92], [-0.01, 6.32, 13.78], [1.29, 1.23, 13.9], [2.11, 4.19, 13.84], [2.97, 7.09, 13.83], [4.22, 1.96, 13.82], [5.05, 4.9, 13.89], [7.12, 2.72, 13.92], [-2.94, 5.61, 15.78], [-0.84, 3.4, 15.82], [0.0, 6.34, 15.73], [1.27, 1.23, 15.8], [2.1, 4.16, 15.76], [2.95, 7.08, 15.76], [4.22, 1.96, 15.76], [5.06, 4.88, 15.8], [7.15, 2.69, 15.81], [-3.36, 7.31, 16.37], [-1.25, 5.12, 16.36], [-0.43, 8.03, 16.38], [0.86, 2.94, 16.39], [1.68, 5.86, 16.36], [2.53, 8.77, 16.38], [3.79, 3.66, 16.36], [4.64, 6.59, 16.37], [6.73, 4.39, 16.4], [-3.37, 7.3, 18.29], [-1.26, 5.11, 18.28], [-0.42, 8.02, 18.28], [0.85, 2.92, 18.29], [1.68, 5.85, 18.27], [2.53, 8.76, 18.29], [3.79, 3.65, 18.28], [4.63, 6.58, 18.28], [6.74, 4.38, 18.3], [-2.94, 5.6, 18.87], [-0.84, 3.41, 18.88], [0.0, 6.32, 18.88], [1.27, 1.21, 18.89], [2.11, 4.14, 18.89], [2.95, 7.06, 18.88], [4.22, 1.95, 18.89], [5.05, 4.87, 18.88], [7.16, 2.68, 18.88], [6.32, 4.58, 1.12], [-3.81, 4.58, 1.12], [-5.07, 6.77, 1.18], [-0.01, 2.4, 1.17], [-1.27, 4.59, 1.12], [-2.53, 6.77, 1.17], [2.53, 2.4, 1.21], [1.26, 4.6, 1.19], [0.0, 6.78, 1.16], [5.07, 2.39, 1.18], [3.8, 4.59, 1.18], [2.52, 6.78, 1.16], [7.58, 2.39, 1.16], [-1.28, 1.64, 3.21], [-2.54, 3.83, 3.18], [-3.8, 6.02, 3.22], [1.25, 1.65, 3.23], [-0.02, 3.83, 3.21], [-1.27, 6.01, 3.2], [3.79, 1.64, 3.22], [2.52, 3.84, 3.25], [1.26, 6.02, 3.23], [6.32, 1.64, 3.22], [5.05, 3.84, 3.21], [3.78, 6.03, 3.23], [2.52, 8.21, 3.23], [-2.54, 5.26, 5.27], [2.51, 0.89, 5.29], [1.25, 3.09, 5.29], [-0.02, 5.26, 5.27], [-1.28, 7.45, 5.25], [3.78, 3.07, 5.28], [2.52, 5.28, 5.32], [1.27, 7.45, 5.27], [6.3, 3.08, 5.26], [5.05, 5.26, 5.27], [-5.07, 5.27, 5.32], [0.0, 0.9, 5.27], [-1.28, 3.08, 5.28], [-1.29, 4.51, 7.36], [-2.54, 6.73, 7.3], [2.5, 2.33, 7.34], [1.22, 4.53, 7.36], [0.01, 6.72, 7.26], [5.06, 2.31, 7.34], [3.78, 4.49, 7.34], [2.5, 6.71, 7.42], [7.59, 2.34, 7.26], [6.32, 4.49, 7.34], [-3.8, 4.48, 7.34], [-5.08, 6.68, 7.41], [-0.01, 2.31, 7.34], [-0.06, 3.59, 9.44], [3.7, 1.72, 9.44], [2.43, 3.85, 9.38], [1.07, 7.69, 9.32], [5.1, 3.69, 9.39], [3.79, 5.87, 9.38], [3.14, 8.05, 10.27], [-1.25, 1.39, 9.4], [-2.55, 3.64, 9.44], [-3.59, 5.9, 9.35], [1.27, 1.54, 9.46], [1.25, 3.19, 11.43], [-1.33, 4.31, 11.52], [-0.93, 8.52, 11.26], [3.77, 3.8, 11.4], [2.1, 5.63, 11.21], [1.28, 7.83, 11.78], [-4.0, 4.39, 11.4], [-0.06, 1.17, 11.58], [6.4, 4.3, 11.43], [2.6, 0.7, 11.41], [-0.92, 6.15, 9.77]]}, "notes_on_the_results": {"doubts": ["For Bi as an interstitial, or on a site beside an interstitial Cu atom, at the interface: in this narrow cell it can travel through its periodic image, by a closed row of displaced atoms or by leaving a part of itself behind, which is no lone defect's route. Such forms, and the hops whose proposed paths do so, were set aside. "]}, "run_times": ["search for forms and paths on the learned potential PET-MAD, 36 runs (107 to 161 atoms): 2 to 3,515 s each on 8 vCPUs (AMD EPYC, AMD EPYC 9755, Intel Xeon).", "search for forms and paths on the learned potential PET-MAD, 4 runs (159 to 161 atoms): 51 to 8,287 s each on 16 vCPUs (AMD EPYC, AMD EPYC 9755).", "force constants on the learned potential PET-MAD, from which DFT's optimiser starts, 31 runs (159 to 161 atoms): 64 to 482 s each on 8 vCPUs (AMD EPYC, AMD EPYC 9755, Intel Xeon).", "r²SCAN relaxations of forms, paths and saddles in the DFT code, 42 runs (159 to 161 atoms): 10 to 207 s each on one H100.", "r²SCAN single point, with a search for lower electronic states, in the DFT code, 26 runs (107 to 161 atoms): 36 to 80 s each on one H100.", "PBEsol stresses of the perfect crystal, for its lattice, in the DFT code (1 atoms): 4 s on 16 vCPUs (AMD EPYC).", "PBEsol single point, with a search for lower electronic states, in the DFT code, 13 runs (107 to 161 atoms): 23 to 49 s each on one H100.", "RPBE stresses of the perfect crystal, for its lattice, in the DFT code (1 atoms): 5 s on 16 vCPUs (AMD EPYC).", "RPBE single point, with a search for lower electronic states, in the DFT code, 13 runs (107 to 161 atoms): 25 to 42 s each on one H100.", "r²SCAN relaxations of forms, paths and saddles in the DFT code, 6 runs (107 to 159 atoms): 203 to 7,640 s each on 8 vCPUs (AMD EPYC, AMD EPYC 9755).", "r²SCAN single point, with a search for lower electronic states, in the DFT code (160 atoms): 44 s on one H200.", "PBEsol single point, with a search for lower electronic states, in the DFT code (160 atoms): 29 s on one H200.", "RPBE single point, with a search for lower electronic states, in the DFT code (160 atoms): 29 s on one H200."]}